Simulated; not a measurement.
{"formula": "FeIr2", "space_group": "Cmcm", "property": "magnetic ground state among collinear orders", "method": {"name": "r²SCAN", "program": "dft", "known_error": "On metals of V to Ni other than oxides and halides in our tests, it told rightly whether a magnet has a net moment or is an antiferromagnet in 82 of 96, made strong magnets' net moments 14% too large on average, and gave moments to 13 of 22 that have no magnetic order. Its competing phases and elements may have used any of our builds. Put on one zero, their energies agreed within 0.13 meV per atom in nine of ten, but about one magnetic run in fifty ended in another state."}, "notes": ["The moments are spins alone, and a site's is that within a sphere whose radius is about 0.4 of its atom's shortest bond.", "A label such as Ir1 counts that element's sites, in the structure's order.", "The values with spin–orbit coupling rest on a further run, with no atom moved and the spins started along c. All the others leave it out.", "r²SCAN puts the magnetic metals Cr, Fe and Co too low in energy beside many of their compounds, so one that has been made can seem unstable, most of all where that element is among its competing phases.", "Plain r²SCAN's moments in the antiferromagnetic metals that we tested were about right where the measured ones are large, but 1 to 2 μB too high where those are about 2 μB or less. Plain r²SCAN also gives moments, small or large, to many metals that have no magnetic order."], "caution": "Some of these results are doubtful; see the notes after them.", "structure": {"cell": {"a": 2.724, "b": 13.809, "c": 4.331}, "sites": [["Fe", "4c", 0, 0.1082, 0.25], ["Ir", "4c", 0, 0.4422, 0.25], ["Ir", "4c", 0, 0.7738, 0.25]], "relaxed_in": "r²SCAN", "starting_structure": "a calculated one from the Alexandria database"}, "values": {"magnetic_order": "antiferromagnetic", "kind_of_order_is_decided_in_this_method": true, "net_moment_μB_per_formula_unit": 0.0, "site_moments_μB": {"Fe": [3.04, -3.04], "Ir1": [0.21, -0.21], "Ir2": [0.08, -0.08]}, "with_spin_orbit": {"sizes_of_spin_moments_μB": {"Fe": 3.03, "Ir": {"from": 0.08, "to": 0.19}}}, "without_it_on_the_same_k_points": {"sizes_of_spin_moments_μB": {"Fe": 3.04, "Ir": {"from": 0.08, "to": 0.21}}}, "list_of_orders": [{"order": "the ground state's order (spins opposed in none of the Fe–Fe pairs at 2.72 Å, half at 3.72 Å and all at 7.03 Å)", "energy_meV_per_magnetic_atom": -17.8}, {"order": "spins opposed in none of the Fe–Fe pairs at 2.72 Å, half at 3.72 Å and half at 7.03 Å", "energy_meV_per_magnetic_atom": -10.6}, {"order": "spins opposed in none of the Fe–Fe pairs at 2.72 Å, all at 3.72 Å and all at 7.03 Å", "energy_meV_per_magnetic_atom": -10.1}, {"order": "spins opposed in none of the Fe–Fe pairs at 2.72 Å, half at 3.72 Å and none at 7.03 Å", "energy_meV_per_magnetic_atom": -5.7}, {"order": "parallel spins", "energy_meV_per_magnetic_atom": 0}, {"order": "spins opposed in all of the Fe–Fe pairs at 2.72 Å, all at 3.72 Å and half at 7.03 Å", "energy_meV_per_magnetic_atom": 32}]}, "ground_state": {"method": "r²SCAN", "program": "dft", "energy_above_hull_meV_per_atom": 96}, "notes_on_the_results": {"notes": ["By their coarse meshes of k-points, the list's energies can be several meV off.", "Another structure of this formula, one from Alexandria in space group C2/m, lies 46 meV per atom below the crystal.", "Spins are parallel out to 2.72 Å, and opposed in half of the Fe–Fe pairs at 3.69 Å and in all at 4.33 Å.", "This is the lowest state found from 12 collinear starts. The list's distances and energies, per Fe, are from rougher runs with fewer k-points, on the structure relaxed from parallel spins. With the two compared states relaxed and with the full k-points, this state lies 30 meV per Fe below parallel spins. The list leaves out further states, from +21 up.", "By our own fit to the orders' energies, the couplings compete. So a non-collinear order, which this search leaves out, may be lower.", "In its magnetic order, a distortion strains the crystal by up to 0.2% and shifts atoms by up to 0.02 Å, which is averaged out in the structure that is given."]}}